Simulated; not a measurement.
{"formula": "Co3S4", "space_group": "Fd-3m", "property": "relaxed structure and ground state", "method": {"name": "r²SCAN+rVV10", "program": "dft", "in_general": "The crystal is relaxed with density functional theory in a plane-wave PAW code, using r²SCAN+rVV10, with spin. That is r²SCAN, a meta-GGA functional, with the nonlocal rVV10 term for dispersion forces. DFT starts from a learned potential's guess (PET-MAD or PET-OMat) where that lies near the starting structure, and from the starting structure too where the guess goes far. A few collinear magnetic orders are tried wherever a moment survives, and the relaxation keeps the starting symmetry unless such an order lowers it. All this is at 0 K, for perfectly ordered crystals, without zero-point energy, spin–orbit coupling or a Hubbard U."}, "structure": {"origin_choice": 2, "cell": {"a": 9.407}, "sites": [["Co", "8a", 0.125, 0.125, 0.125], ["Co", "16d", 0.5, 0.5, 0.5], ["S", "32e", 0.2615, 0.2615, 0.2615]], "relaxed_in": "r²SCAN+rVV10", "starting_structure": "a measured one from the Crystallography Open Database", "before_relaxation": {"space_group": "Fd-3m", "origin_choice": 2, "cell": {"a": 9.401}, "sites": [["Co", "8a", 0.125, 0.125, 0.125], ["Co", "16d", 0.5, 0.5, 0.5], ["S", "32e", 0.26, 0.26, 0.26]]}}, "values": {"volume_Å3_per_atom": 14.86, "density_g_per_cm3": 4.87, "formation_energy_eV_per_atom": -0.559, "cohesive_energy_eV_per_atom": 4.46, "band_gap_eV": 0.42, "least_direct_gap_eV": 0.56, "magnetic_order": "antiferromagnetic", "net_spin_moment_μB_per_formula_unit": 0.0, "largest_atomic_spin_moment_μB": 1.95}, "measured": ["Measured at an unlisted temperature: a = 9.401 Å (Lundqvist and Westgren, Zeitschrift für anorganische und allgemeine Chemie, 1938; COD 1011005). Cells that old were often given in kX units, and so may be 0.2% too short. The relaxed volume is 0.2% larger. In the measured cell, the relaxed fractional coordinates put every atom within 0.03 Å of its measured place."], "notes_on_the_results": {"notes": ["Relaxed Co₃S₄: space group Fd-3m, 14 atoms in the primitive cell, 14.86 Å³ per atom, 4.87 g/cm³", "Neighbours: Co1 has 4 S at 2.22 Å [CoS₄ tetrahedron]. Co2 has 6 S at 2.25 Å [CoS₆ octahedron, angles 84 to 96°]. S has 4 Co (1 at 2.22 and 3 at 2.25 Å). The shortest Co–Co distance is 3.33 Å.", "Formation energy: −0.559 eV per atom, from ferromagnetic fcc Co (space group Fm-3m, lower in r²SCAN+rVV10 than its usual form) and orthorhombic S₈ (space group Fddd).", "Cohesive energy: 4.46 eV per atom, from free atoms. The elements' own are Co 4.99, S 3.08. The calculated values leave out spin–orbit coupling, which lowers the cohesive energy of this crystal by 0.06 eV per atom, to 4.40. That estimate has only the changes in the elements' own cohesive energies.", "Magnetism: antiferromagnetic, with no net moment. Spins are opposed in all of the Co1–Co1 pairs at 4.07 Å. The spins form alternating (100) layers, 2.4 Å apart. The moments within atomic spheres, whose radii are about 0.4 of each atom's shortest bond and so grow with it, are Co1 ±1.95 μB.", "This is the lowest state found from 16 collinear starts. On the structure relaxed from parallel spins, rougher runs with fewer k-points give the states these energies in meV per magnetic atom, by the share of Co1–Co1 pairs that are opposed: this order (all at 4.09 Å), −134; half at 4.09 Å, −86; parallel, 0; no moments, +663. With each relaxed and with the full k-points, this state lies 142 meV per magnetic atom below parallel spins. In the list, the states at 0 and +663 are metals. The atoms that count as magnetic here are 1/3 of the Co.", "Band gap (r²SCAN+rVV10): 0.42 eV, indirect, from L to a point near k = (1, 0.09, 0.08). The least direct gap is 0.56 eV, at W. Here k is in the reciprocal axes of the conventional cell."]}, "run_times": {"this_calculation": ["r²SCAN+rVV10 single point, 9 runs (14 atoms): from 4 s (6×6×6 k-mesh, light settings) to 15 s (6×6×6 k-mesh, spin-polarised, light settings) on 4 vCPUs, summing to 86 s.", "r²SCAN+rVV10 single point, 11 runs (spin-polarised): from 5 s (14 atoms, 6×6×6 k-mesh, light settings) to 27 s (28 atoms, 108 k-points, light settings) on 16 vCPUs, summing to 1.8 min.", "r²SCAN+rVV10 relaxation, 3 runs (14 atoms): from 6 s (6×6×6 k-mesh, 5 steps) to 8 s (6×6×6 k-mesh, spin-polarised, 7 steps) on 16 vCPUs (AMD EPYC), summing to 21 s.", "r²SCAN+rVV10 single point with band energies, 3 runs (14 atoms, 6×6×6 k-mesh, spin-polarised): from 6 s (bands at 15 k-points) to 8 s (bands at 29 k-points) on 16 vCPUs (AMD EPYC), summing to 21 s.", "Together these used 45 vCPU-minutes."]}}